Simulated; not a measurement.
{"series": "Wurtzites with 1 Si on cation sites and 1 C on anion sites, in a cell of 48 formula units, stress-free", "what_changes": "the host", "about": "These values are gathered from the members' own records, and the series may have further members that aren't given here. A pair of members is compared in the methods that have both. The methods disagree on it if two put it in opposite orders, each by more than any stated margin, and it's otherwise too close to tell if one is within that margin. Signs are counted likewise. A percentage is null where the mean size is within the margin. Agreement between methods doesn't show that they're right.", "quantities": [{"quantity": "the rock salt phase's energy over the wurtzite phase's, in meV per formula unit", "methods_and_checks": ["DFT, from structures that the learned potential PET-MAD proposed. Each semilocal functional has its own relaxations, and any other method is a single point on those of r²SCAN+rVV10. Rock salt's cations are always quasi-random. The nearest checks against measurements follow, for r²SCAN+rVV10. The dopant's share past which rock salt is lower than wurtzite, against where it first appears in films: 33% off on 4 values (mark 25%). This missed our marks. It's 49% against 35 to 40% in AlScN, 37% against 58% in ZnMgO, and 19% against 30% in AlCrN."], "members": [{"member": "AlN", "r²SCAN+rVV10": 328.3, "r²SCAN": 369.6, "PBEsol": 232.3, "LDA": 218.6, "HSE06": 316.9}, {"member": "Al0.75Sc0.25N", "r²SCAN+rVV10": 183.3, "r²SCAN": 227.7, "PBEsol": 97.0, "LDA": 76.4, "HSE06": 185.8}, {"member": "Al0.67Sc0.33N", "r²SCAN+rVV10": 128.8, "r²SCAN": 173.9, "PBEsol": 49.3, "LDA": 27.1, "HSE06": 135.5}], "agreement": {"margin": 2.0, "all methods": {"on_each_member's_sign": {"agree": 3, "disagree": 0}, "on_each_pair's_order": {"agree": 3, "disagree": 0}}, "r²SCAN against r²SCAN+rVV10": {"on_each_member's_sign": {"agree": 3, "disagree": 0}, "on_each_pair's_order": {"agree": 3, "disagree": 0}, "mean_difference": 43.6, "mean_absolute_difference_as_percent_of_the_mean_size": 20.4, "mean_absolute_difference_in_changes_between_members_as_percent_of_their_mean_size": 1.9}, "PBEsol against r²SCAN+rVV10": {"on_each_member's_sign": {"agree": 3, "disagree": 0}, "on_each_pair's_order": {"agree": 3, "disagree": 0}, "mean_difference": -87.3, "mean_absolute_difference_as_percent_of_the_mean_size": 40.9, "mean_absolute_difference_in_changes_between_members_as_percent_of_their_mean_size": 8.3}, "LDA against r²SCAN+rVV10": {"on_each_member's_sign": {"agree": 3, "disagree": 0}, "on_each_pair's_order": {"agree": 3, "disagree": 0}, "mean_difference": -106.0, "mean_absolute_difference_as_percent_of_the_mean_size": 49.7, "mean_absolute_difference_in_changes_between_members_as_percent_of_their_mean_size": 4.0}, "HSE06 against r²SCAN+rVV10": {"on_each_member's_sign": {"agree": 3, "disagree": 0}, "on_each_pair's_order": {"agree": 3, "disagree": 0}, "mean_difference": -0.733, "mean_absolute_difference_as_percent_of_the_mean_size": 3.2, "mean_absolute_difference_in_changes_between_members_as_percent_of_their_mean_size": 9.1}}}, {"quantity": "the wurtzite phase's gap, in eV", "methods_and_checks": ["DFT, from structures that the learned potential PET-MAD proposed. Each semilocal functional has its own relaxations, and any other method is a single point on those of r²SCAN+rVV10. The gap counts a defect's level. The nearest checks against measurements follow. The HSE06 gap, against AlScN, AlBN, AlYN and ZnMgO films: 12% off on 13 values (mark 10%); the changes are 39% off; 7 of 8 go the right way. This missed our marks."], "members": [{"member": "AlN", "r²SCAN+rVV10": 4.42, "r²SCAN": 4.42, "PBEsol": 3.72, "LDA": 4.0, "HSE06": 5.11}, {"member": "Al0.75Sc0.25N", "r²SCAN+rVV10": 3.34, "r²SCAN": 3.36, "PBEsol": 2.93, "LDA": 2.89, "HSE06": 4.16}, {"member": "Al0.67Sc0.33N", "r²SCAN+rVV10": 2.88, "r²SCAN": 2.91, "PBEsol": 2.46, "LDA": 2.41, "HSE06": 3.68}], "agreement": {"margin": 0.03, "all methods": {"on_each_member's_sign": {"agree": 3, "disagree": 0}, "on_each_pair's_order": {"agree": 3, "disagree": 0}}, "r²SCAN against r²SCAN+rVV10": {"on_each_member's_sign": {"agree": 3, "disagree": 0}, "on_each_pair's_order": {"agree": 3, "disagree": 0}, "mean_difference": 0.0167, "mean_absolute_difference_as_percent_of_the_mean_size": 0.5, "mean_absolute_difference_in_changes_between_members_as_percent_of_their_mean_size": 1.9}, "PBEsol against r²SCAN+rVV10": {"on_each_member's_sign": {"agree": 3, "disagree": 0}, "on_each_pair's_order": {"agree": 3, "disagree": 0}, "mean_difference": -0.51, "mean_absolute_difference_as_percent_of_the_mean_size": 14.4, "mean_absolute_difference_in_changes_between_members_as_percent_of_their_mean_size": 18.8}, "LDA against r²SCAN+rVV10": {"on_each_member's_sign": {"agree": 3, "disagree": 0}, "on_each_pair's_order": {"agree": 3, "disagree": 0}, "mean_difference": -0.447, "mean_absolute_difference_as_percent_of_the_mean_size": 12.6, "mean_absolute_difference_in_changes_between_members_as_percent_of_their_mean_size": 3.2}, "HSE06 against r²SCAN+rVV10": {"on_each_member's_sign": {"agree": 3, "disagree": 0}, "on_each_pair's_order": {"agree": 3, "disagree": 0}, "mean_difference": 0.77, "mean_absolute_difference_as_percent_of_the_mean_size": 21.7, "mean_absolute_difference_in_changes_between_members_as_percent_of_their_mean_size": 8.4}}}, {"quantity": "the barrier to uniform reversal by the layered hexagonal structure, in meV per formula unit", "methods_and_checks": ["DFT, from structures that the learned potential PET-MAD proposed. Each semilocal functional has its own relaxations, and any other method is a single point on those of r²SCAN+rVV10. A barrier is its top over the starting state, so it leaves out the larger climb from any lower structure on the way. Barriers have no measured values. The nearest checks against measurements follow, for r²SCAN+rVV10. The steepest slope of a uniform reversal's energy against its polarisation, in stress-free cells, against alloy films' coercive fields: 4.0 times as large on 9 values (mark 50%). This missed our marks. In clamped AlScN it's 6 times. Films switch by nuclei and moving walls. That slope's relative changes, against those of coercive fields: the changes are 39% off; 12 of 14 go the right way. This met our marks."], "members": [{"member": "AlN", "r²SCAN+rVV10": 235.9, "r²SCAN": 244.7, "PBEsol": 203.0, "LDA": 202.4, "HSE06": 233.5}, {"member": "Al0.75Sc0.25N", "r²SCAN+rVV10": 131.4, "r²SCAN": 140.8, "PBEsol": 97.0, "LDA": 91.6, "HSE06": 129.1}, {"member": "Al0.67Sc0.33N", "r²SCAN+rVV10": 93.8, "r²SCAN": 103.5, "PBEsol": 61.8, "LDA": 55.0, "HSE06": 92.3}], "agreement": {"margin": 2.0, "all methods": {"on_each_member's_sign": {"agree": 3, "disagree": 0}, "on_each_pair's_order": {"agree": 3, "disagree": 0}}, "r²SCAN against r²SCAN+rVV10": {"on_each_member's_sign": {"agree": 3, "disagree": 0}, "on_each_pair's_order": {"agree": 3, "disagree": 0}, "mean_difference": 9.3, "mean_absolute_difference_as_percent_of_the_mean_size": 6.1, "mean_absolute_difference_in_changes_between_members_as_percent_of_their_mean_size": 0.6}, "PBEsol against r²SCAN+rVV10": {"on_each_member's_sign": {"agree": 3, "disagree": 0}, "on_each_pair's_order": {"agree": 3, "disagree": 0}, "mean_difference": -33.1, "mean_absolute_difference_as_percent_of_the_mean_size": 21.5, "mean_absolute_difference_in_changes_between_members_as_percent_of_their_mean_size": 1.7}, "LDA against r²SCAN+rVV10": {"on_each_member's_sign": {"agree": 3, "disagree": 0}, "on_each_pair's_order": {"agree": 3, "disagree": 0}, "mean_difference": -37.4, "mean_absolute_difference_as_percent_of_the_mean_size": 24.3, "mean_absolute_difference_in_changes_between_members_as_percent_of_their_mean_size": 4.4}, "HSE06 against r²SCAN+rVV10": {"on_each_member's_sign": {"agree": 3, "disagree": 0}, "on_each_pair's_order": {"agree": 3, "disagree": 0}, "mean_difference": -2.07, "mean_absolute_difference_as_percent_of_the_mean_size": 1.3, "mean_absolute_difference_in_changes_between_members_as_percent_of_their_mean_size": 0.6}}}, {"quantity": "the barrier on the lowest free path found, in meV per formula unit", "methods_and_checks": ["DFT, from structures that the learned potential PET-MAD proposed. Each semilocal functional has its own relaxations, and any other method is a single point on those of r²SCAN+rVV10. A barrier is its top over the starting state, so it leaves out the larger climb from any lower structure on the way. On a free path the rows of atoms needn't reverse in step, so its barrier depends on the cell's size. The main method is r²SCAN+rVV10. The other methods have only the saddle that is highest in the main one. Barriers have no measured values. The nearest checks against measurements follow, for r²SCAN+rVV10. The steepest slope of a uniform reversal's energy against its polarisation, in stress-free cells, against alloy films' coercive fields: 4.0 times as large on 9 values (mark 50%). This missed our marks. In clamped AlScN it's 6 times. Films switch by nuclei and moving walls. That slope's relative changes, against those of coercive fields: the changes are 39% off; 12 of 14 go the right way. This met our marks."], "members": [{"member": "AlN", "r²SCAN+rVV10": 90.1, "r²SCAN": 86.4, "PBEsol": 88.3, "LDA": 91.7, "HSE06": 87.2}, {"member": "Al0.75Sc0.25N", "r²SCAN+rVV10": 77.5, "r²SCAN": 75.9, "PBEsol": 72.5, "LDA": 73.6, "HSE06": 74.4}, {"member": "Al0.67Sc0.33N", "r²SCAN+rVV10": 58.7, "r²SCAN": 56.1, "PBEsol": 56.3, "LDA": 57.5, "HSE06": 54.5}], "agreement": {"margin": 2.0, "all methods": {"on_each_member's_sign": {"agree": 3, "disagree": 0}, "on_each_pair's_order": {"agree": 3, "disagree": 0}}, "r²SCAN against r²SCAN+rVV10": {"on_each_member's_sign": {"agree": 3, "disagree": 0}, "on_each_pair's_order": {"agree": 3, "disagree": 0}, "mean_difference": -2.63, "mean_absolute_difference_as_percent_of_the_mean_size": 3.5, "mean_absolute_difference_in_changes_between_members_as_percent_of_their_mean_size": 6.7}, "PBEsol against r²SCAN+rVV10": {"on_each_member's_sign": {"agree": 3, "disagree": 0}, "on_each_pair's_order": {"agree": 3, "disagree": 0}, "mean_difference": -3.07, "mean_absolute_difference_as_percent_of_the_mean_size": 4.1, "mean_absolute_difference_in_changes_between_members_as_percent_of_their_mean_size": 10.2}, "LDA against r²SCAN+rVV10": {"on_each_member's_sign": {"agree": 3, "disagree": 0}, "on_each_pair's_order": {"agree": 3, "disagree": 0}, "mean_difference": -1.17, "mean_absolute_difference_as_percent_of_the_mean_size": 3.0, "mean_absolute_difference_in_changes_between_members_as_percent_of_their_mean_size": 17.5}, "HSE06 against r²SCAN+rVV10": {"on_each_member's_sign": {"agree": 3, "disagree": 0}, "on_each_pair's_order": {"agree": 3, "disagree": 0}, "mean_difference": -3.4, "mean_absolute_difference_as_percent_of_the_mean_size": 4.5, "mean_absolute_difference_in_changes_between_members_as_percent_of_their_mean_size": 4.1}}}, {"quantity": "the polarisation that reverses by the layered hexagonal structure, in μC/cm²", "methods_and_checks": ["DFT, from structures that the learned potential PET-MAD proposed. Each semilocal functional has its own relaxations, and any other method is a single point on those of r²SCAN+rVV10. The nearest checks against measurements follow, for r²SCAN+rVV10. The polarisation, against the remanent one of AlScN, AlBN, AlYN, AlGdN, GaScN and ZnMgO films: 7% off on 15 values (mark 10%); the changes are 37% off; 6 of 6 go the right way. This met our marks."], "members": [{"member": "AlN", "r²SCAN+rVV10": 135.8, "r²SCAN": 135.6, "PBEsol": 134.7, "LDA": 136.9}, {"member": "Al0.75Sc0.25N", "r²SCAN+rVV10": 117.7, "r²SCAN": 118.0, "PBEsol": 116.3, "LDA": 117.3}, {"member": "Al0.67Sc0.33N", "r²SCAN+rVV10": 109.7, "r²SCAN": 110.5, "PBEsol": 107.7, "LDA": 107.9}], "agreement": {"margin": 0.3, "all methods": {"on_each_member's_sign": {"agree": 3, "disagree": 0}, "on_each_pair's_order": {"agree": 3, "disagree": 0}}, "r²SCAN against r²SCAN+rVV10": {"on_each_member's_sign": {"agree": 3, "disagree": 0}, "on_each_pair's_order": {"agree": 3, "disagree": 0}, "mean_difference": 0.3, "mean_absolute_difference_as_percent_of_the_mean_size": 0.4, "mean_absolute_difference_in_changes_between_members_as_percent_of_their_mean_size": 3.8}, "PBEsol against r²SCAN+rVV10": {"on_each_member's_sign": {"agree": 3, "disagree": 0}, "on_each_pair's_order": {"agree": 3, "disagree": 0}, "mean_difference": -1.5, "mean_absolute_difference_as_percent_of_the_mean_size": 1.2, "mean_absolute_difference_in_changes_between_members_as_percent_of_their_mean_size": 3.4}, "LDA against r²SCAN+rVV10": {"on_each_member's_sign": {"agree": 3, "disagree": 0}, "on_each_pair's_order": {"agree": 3, "disagree": 0}, "mean_difference": -0.367, "mean_absolute_difference_as_percent_of_the_mean_size": 0.9, "mean_absolute_difference_in_changes_between_members_as_percent_of_their_mean_size": 11.1}}}]}